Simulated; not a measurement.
{"material": "amorphous Si₈₀Ca₂₀ oxynitride with 52% N", "nominal_atomic_percent": {"Ca": 8.24, "N": 30.59, "O": 28.24, "Si": 32.94}, "how_its_cells_were_made": "The learned potential PET-MAD-S 1.6 cooled 6 melts of about 98 atoms (starting temperature 3700 to 4200 K) at 82 to 93 K/ps, with its pressure corrected to DFT's, to 45% of their starting temperature, and then to 300 K in a few ps. VASP, in r²SCAN+rVV10 without spin, then relaxed each glass's atoms and volume at 0 K. Springs kept the hot anions from pairing. So fast a quench leaves more disorder than a real glass has, and the composition may really crystallise or unmix.", "cell": "Number 1 of 6. One cell's values scatter about the glass's.", "atoms_in_the_cell": {"Ca": 8, "N": 30, "O": 27, "Si": 32}, "structure": {"method": "A learned potential's quench, last relaxed in r²SCAN+rVV10 by our DFT code.", "cubic_cell_side_angstrom": 10.836, "positions_angstrom": {"Ca": [[6.27, 0.06, 3.54], [9.94, 8.01, 6.59], [9.07, 1.77, 7.12], [8.57, 5.78, 1.81], [5.29, 10.11, 7.23], [2.44, 5.58, 7.44], [10.01, 5.19, 9.06], [9.81, 0.47, 3.21]], "N": [[0.64, 9.82, 7.12], [6.52, 1.97, 1.42], [5.41, 5.99, 10.32], [9.35, 10.39, 8.83], [9.6, 4.1, 6.97], [10.18, 3.39, 2.49], [6.92, 4.1, 6.08], [7.16, 7.55, 1.16], [8.59, 2.22, 4.74], [8.17, 9.78, 0.09], [4.58, 8.24, 0.03], [1.25, 8.02, 0.27], [7.15, 4.15, 0.51], [9.67, 7.93, 1.72], [2.34, 3.81, 2.36], [9.64, 7.58, 9.58], [6.96, 8.07, 9.03], [7.91, 1.79, 9.68], [5.62, 2.08, 4.68], [8.11, 9.9, 2.94], [8.13, 6.6, 6.75], [2.89, 2.43, 4.66], [3.09, 6.12, 1.16], [4.09, 1.24, 7.02], [1.13, 2.58, 0.19], [9.38, 1.39, 0.81], [5.7, 3.37, 8.72], [10.7, 8.89, 4.53], [4.11, 3.79, 6.72], [7.4, 3.96, 3.28]], "O": [[0.43, 1.48, 8.5], [9.48, 3.69, 10.74], [7.56, 5.32, 9.0], [5.18, 9.38, 5.14], [0.58, 9.82, 2.05], [0.44, 6.19, 6.52], [2.86, 10.12, 0.87], [0.87, 10.38, 10.06], [1.06, 4.07, 8.61], [2.96, 2.49, 9.2], [1.13, 7.16, 2.81], [0.15, 5.91, 0.61], [1.11, 0.38, 4.79], [5.01, 4.41, 2.11], [1.01, 4.16, 5.01], [4.03, 8.62, 2.8], [1.68, 1.34, 2.46], [2.53, 8.97, 5.2], [3.58, 0.05, 3.79], [3.32, 5.24, 4.01], [5.26, 10.52, 1.38], [6.83, 0.92, 7.51], [5.38, 0.96, 9.87], [3.81, 1.95, 0.95], [2.93, 6.52, 9.25], [9.36, 5.0, 4.7], [5.6, 5.99, 7.53]], "Si": [[8.35, 5.02, 6.24], [2.32, 2.41, 1.4], [1.51, 6.67, 1.3], [6.46, 1.7, 8.85], [0.24, 10.6, 8.53], [6.17, 7.55, 10.67], [7.08, 6.64, 8.04], [2.31, 3.9, 4.08], [1.32, 2.66, 9.3], [8.08, 2.64, 0.31], [4.18, 9.28, 1.29], [10.7, 4.83, 5.89], [10.44, 7.5, 0.19], [1.36, 9.65, 0.59], [9.06, 3.48, 3.67], [0.03, 8.44, 2.93], [3.85, 6.68, 10.51], [5.64, 4.4, 7.13], [6.36, 4.68, 9.95], [2.31, 1.03, 3.92], [8.81, 0.39, 10.33], [6.99, 2.95, 4.75], [4.27, 2.26, 5.64], [8.13, 8.89, 1.65], [6.37, 3.59, 1.96], [5.22, 1.16, 0.68], [1.04, 9.7, 5.47], [3.55, 5.01, 2.36], [3.83, 9.33, 4.29], [4.02, 2.57, 8.02], [10.42, 2.79, 0.94], [8.53, 8.86, 9.52]]}}, "density": {"method": "The volume that VASP's r²SCAN+rVV10 gave after the learned potential's quench.", "known_error": "It was 4% from the measured density (root mean square) in 45 oxide glasses and dense films.", "g_per_cm3": 2.7}, "thermal_conductivity": {"method": "Calculated by the harmonic theory of Allen and Feldman, in r²SCAN+rVV10 without spin, by our plane-wave PAW DFT code. That relaxed the cell's atoms again at its volume, to 0.003 eV/Å, and found its force constants by perturbation theory, at 500 eV and Γ. They were interpolated to 4×4×4 wavevectors, with the long-ranged forces of the Born charges. A mode's diffusivity sums its couplings to the others by the heat flux, and we gave that sum's delta function a Gaussian's standard deviation of 1.6 meV, which is four spacings of the lower half of the modes. The modes have Bose–Einstein statistics, and the structure is frozen at every temperature. Anharmonicity, the long free paths of sound waves, any electrons' heat and a film's interfaces are left out.", "known_error": "It usually reads low, and it failed its check on films. For about 55 bulk oxide glasses at room temperature, it gave a median 0.8 of the measured value, and 0.65 to 1.1 for eight in ten. About a quarter of those were measured as diffusivities, which we multiplied by our own heat capacities. For 19 oxide and nitride films the median was 0.8 too, but that range was 0.5 to 1.6, and it predicted the changes between one laboratory's films no better than assuming none. In–Zn and In–Ga–Zn oxides read 0.45 to 0.75, and no oxide of Hf or Zr could be checked. Other temperatures are nearly unchecked, and the cold values can be much lower still, as Si₃N₄'s was at 100 K.", "at_300_k_w_per_m_k": 0.855, "along_x_y_and_z_at_300_k_w_per_m_k": [0.987, 0.731, 0.849], "by_temperature_w_per_m_k": {"100 K": 0.371, "150 K": 0.548, "200 K": 0.68, "250 K": 0.78, "300 K": 0.855, "400 K": 0.96, "500 K": 1.02, "600 K": 1.07}}, "dielectric_response": {"method": "Perturbation theory in r²SCAN+rVV10 by our DFT code, on a shifted 2×2×2 mesh, with the ions' part from the harmonic modes at Γ. One soft mode can dominate that part in a cell.", "known_error": "These weren't themselves checked against measurements. In 356 oxide cells both constants were a median 2% above those of a method in VASP, whose static constant erred by about 25% against measured oxides. That one was 1.6 to 1.8 times too high for five of nine films with much La or Zr, and only 0.4 to 0.6 of the four highest measured constants, those of Nb₂O₅, SrTa₂O₆, LaLuO₃ and a bismuth borate.", "electronic_dielectric_constant": 3.18, "static_dielectric_constant": 7.49, "mean_born_charges_e": {"Ca": 2.36, "N": -2.22, "O": -1.87, "Si": 3.07}}, "run_times": ["r²SCAN+rVV10 relaxation, perturbation theory with a field and Allen–Feldman sums in our DFT code (97 atoms): 376 s on 16 vCPUs (AMD EPYC)."]}